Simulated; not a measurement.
{"formula": "LaAgSe2", "space_group": "P2_1/c", "property": "Bader charges", "method": {"name": "r²SCAN+rVV10, with Bader's analysis of the density", "program": "our DFT code", "known_error": "In our tests on over 100 crystals, our DFT code's and VASP's mean charges of an element differed by 0.01 e in the median, and by about 0.3 e at most, in perchlorates, where our DFT code's match a calculation with all the electrons."}, "notes": ["Sites are numbered by element in the order of the structure's list, and are given only where an element's atoms differ by 0.05 e or more.", "A Bader charge is not an oxidation state: in a salt it's usually smaller, and in an alloy it also counts how the atoms share the space.", "Our own script averages the atoms' charges, and gives any maximum of the density on a bond between two like atoms of a non-metal or metalloid to those atoms.", "The remaining notes are on the crystal's structure and ground state.", "r²SCAN+rVV10 puts Cu's and Ag's filled d levels too high, so such a compound's gap is typically 0.6 to 1.1 eV too narrow, and can close."], "structure": {"cell": {"a": 7.015, "b": 7.709, "c": 7.458, "beta": 98.64}, "sites": [["Ag", "4e", 0.0821, 0.1635, 0.0457], ["La", "4e", 0.306, 0.5474, 0.2017], ["Se", "4e", 0.104, 0.6057, 0.794], ["Se", "4e", 0.4343, 0.2312, 0.9945]], "relaxed_in": "r²SCAN+rVV10", "starting_structure": "a calculated one from the Alexandria database"}, "values": {"mean_charges_e": {"Ag": 0.22, "La": 1.85, "Se": -1.03}, "charges_of_unlike_sites_e": {"Se1": -0.95, "Se2": -1.11}, "mean_basin_volumes_Å3": {"Ag": 19.7, "La": 21.7, "Se": 29.1}}, "ground_state": {"method": "r²SCAN+rVV10", "program": "our DFT code", "energy_above_hull_meV_per_atom": 0, "magnetic_order": "none"}, "run_times": {"this_property": ["Our DFT code, r²SCAN+rVV10 single point with Bader charges (16 atoms, 96 k-points): 20 s on 16 vCPUs (AMD EPYC)."]}}